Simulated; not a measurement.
{"reaction": "[Ru(CH₃N₅)(OH)(H₂O)₄]²⁺ + e⁻ ⇌ [Ru(CH₂N₅)(H₂O)₅]⁺", "what": "Reduction of Ru(III) with 1 × 5-aminotetrazolate, at a net charge of +2, to Ru(II), with no proton", "ligand": {"name": "5-aminotetrazolate", "as_a_neutral_molecule": "CH₃N₅", "SMILES_without_its_movable_protons,_and_with_its_donors_numbered": "Nc1[n-:1][n:2][n:3][n:4]1"}, "about": "An equilibrium in water at 25 °C and infinite dilution, of the sort that decides what wet etches, cleans and polishes dissolve and keep in solution. A complex here has one central atom, and is given in its lowest form found, with whatever number of bound waters that has. Ions and ligands are crossed to fill series, so many of these species would really precipitate, polymerise or react further, or form too slowly to be seen, and none of that is considered.", "series": ["Reduction of M(III) with 1 × 5-aminotetrazolate, at a net charge of +2, to M(II), with no proton", "Reduction of Ru(III) with 1 × L, at a net charge of +2, to Ru(II), with no proton", "Reduction of Ru(III) with n × 5-aminotetrazolate, at a net charge of +3 − n, to Ru(II), with no proton", "Reduction of Ru(III) with 1 × 5-aminotetrazolate, at a net charge of q, to Ru(II), with no proton"], "method": {"solvent": "There are two models of the water, both inside a continuum. The fuller one gives each solute 12 explicit outer waters, beyond any that are bound to its centre. The other has no outer waters. The continuum has no hydrogen bonds, and hydrates small or highly charged ions too weakly, so without outer waters a reaction that neutralises charge is often too favourable by many powers of ten.", "structures": "The learned potential OrbMol-v2, with a cheap continuum and corrections from DFT, searched the number of bound waters, the donors, the protons' places, the shape and the conformation. The lowest forms were then relaxed in B3LYP-D4 by PySCF, in C-PCM water with SMD's radii, with def2-SVP on H to F, def2-TZVP on heavier atoms (less the main groups' f functions), and diffuse functions on N, chalcogens and halogens. They were ranked by their free energy in ωB97M-V, the main method, less 8 kJ/mol for each bound water, which is our estimate of its gain from outer waters. The lowest was given outer waters, as were any close second and any likely form with one or two more bound waters, which may last only among outer ones. The lowest of those was then taken, by that method and the potential's vibrations, or by DFT's own where those were in doubt. It's used in every method. The model with no outer waters uses the form from which that cluster was begun, which needn't be its own lowest. Except under its clusters, a species is described below as it is with no outer waters.", "outer_waters": "The learned potential searched about 250 arrangements of the outer waters on that form, and B3LYP-D4 relaxed the whole of the likeliest cluster in which the solute keeps its protons and ligands. Its vibrations are from one-sided differences of DFT's forces, less the potential's estimate of their anharmonic error. A solute X has the chemical potential of X(H₂O)₁₂, less that of (H₂O)₁₂ at a twelfth of the liquid's concentration. One minimum so stands for the liquid's many arrangements. Bound waters may come off as it relaxes, which leaves more than 12 outer ones, and those further ones are subtracted at water's own chemical potential. The solute's conformation isn't searched again among the waters, so it may keep an inner hydrogen bond that they would really open. A free ligand, or an ion with only water's ligands, usually has the mean of two or three independent searches. Any CCSD(T) value with outer waters is ωB97M-V's, plus what CCSD(T) changes in the reaction without them, in which each proton is for this counted as H₃O⁺ less H₂O. There is none if a species has another form among the waters.", "free_energies": "All methods share the terms for nuclear motion: a rigid rotor with B3LYP-D4's unscaled harmonic vibrations, from differences of its forces, with Grimme's free-rotor entropy for modes under about 100 cm⁻¹. Small imaginary wavenumbers, which waters' nearly free turns often give, count as real. The terms include the spin's multiplicity and the symmetry number, which for a complex and its clusters is that of its donors on the nearest ideal polyhedron, halved if it's chiral and its ligand isn't. A linear complex has the whole molecule's, if that is larger. Other forms, conformers and orbital degeneracy aren't counted. Solutes are at 1 mol/L, and water is the pure liquid.", "energies": "Final energies are single points by PySCF, in the def2-TZVPD basis with density fitting, in SMD's continuum of water at 25 °C, with SMD18's radii for Br and I and at least 2 Å for each metal. Elements past Kr have def2's scalar-relativistic core potentials, and there is no other relativity, no spin–orbit coupling and no counterpoise correction. The second continuum is C-PCM, with 1.2 times the van der Waals radii (1.32 Å for H, and at least 2.4 Å for metals) and no surface tensions. The values in a vacuum are on the same structures. There most ions with two or more negative charges don't bind their last electrons, which only the basis holds in. Open shells are unrestricted. Several fillings of the centre's open shell were tried where its levels lie close. ", "water": "With outer waters, a water molecule's chemical potential is the step from (H₂O)₁₂ to (H₂O)₁₃, by the means of about 16 searches of each. Without them, it's that of one molecule in the continuum, at 55.34 mol/L.", "protons": "With outer waters, the proton's chemical potential is calculated, as the step from (H₂O)₁₂ to H⁺(H₂O)₁₂. Without them it isn't calculated: its hydration free energy is −1112.5 kJ/mol, which Tissandier and colleagues derived from measurements (as given by Kelly, Cramer and Truhlar, J. Phys. Chem. B 111, 408).", "electrons": "The electron is at the standard hydrogen electrode, with H₂ gas at 1 bar calculated in the same method.", "properties": "Charges, spins and Wiberg's bond orders are of ωB97M-V's orbitals in SMD, in intrinsic atomic orbitals that are built on the free atoms' Hartree–Fock orbitals. The frontier levels are that calculation's too, where the lowest empty one is often a diffuse state, and the dipole is about the centre of mass.", "tests": "Of 464 species that were searched again with twice the starts, 13 came out over 14 kJ/mol lower with outer waters, which is 2.5 powers of ten in a constant, and 13 as much higher. The largest fall was 25 kJ/mol. Of 925 searches of outer waters on ions that had several, 1 ended over 25 kJ/mol above their middle one, or the lower of two. Such a stray is left out, but wouldn't be noticed in a complex with a ligand, which nearly always has only one. In 189 reactions with no outer waters, ωB97M-V/def2-QZVPPD was 2.9 kJ/mol from the main method on average (4.2% of their free energies' mean size). In 189 reactions with no outer waters, ωB97M-V by Psi4 was 0.9 kJ/mol from the main method on average (1.3% of their free energies' mean size).", "runs": "The runs below include those on rival forms, whose warnings needn't apply to the forms that are used."}, "results": [{"model": "with 12 outer waters", "equation": "[Ru(CH₃N₅)(OH)(H₂O)₄]²⁺ + e⁻ ⇌ [Ru(CH₂N₅)(H₂O)₅]⁺", "known_error": "Against 76 potentials that were measured, or follow from measured constants, ωB97M-V's values with 12 outer waters were 0.20 V off on average (34% of their mean size), with a mean error of +0.12. The other methods' average misses were: PBE0-D3(BJ) 0.19, r²SCAN-D4 0.31, CCSD(T) 0.08 (on 12). Between like-charged cases that differ only in the ion or the ligand, the 104 changes were off by 35% of their measured mean size, and 96% of the 83 of 0.2 V or more had the right sign. Within one oxidation state, the 46 changes were off by 14% of their measured mean size, and 100% of the 35 of 0.2 V or more had the right sign. The check of ωB97M-V, whose marks were 0.3 V, 50% and 85%, was passed. For the 13 with this case's charges, the mean error was +0.08, with a standard deviation of 0.17. For the 5 with this ion, the mean error was +0.05, with a standard deviation of 0.07. Too few have this ligand to give an error for those.", "scatter": "Independent searches of one solute's outer waters scatter by about 6 kJ/mol, which here is a standard deviation of about 0.08 in the value.", "standard potential against the hydrogen electrode, in V": {"ωB97M-V": 0.13, "PBE0-D3(BJ)": 0.13, "r²SCAN-D4": -0.21}, "agreement": "The 3 methods differ in sign, and span 0.34, or 262% of ωB97M-V's value. They share the structures and the model of the water, whose errors aren't in that spread."}, {"model": "with no outer waters", "equation": "[Ru(CH₃N₅)(OH)(H₂O)₄]²⁺ + e⁻ ⇌ [Ru(CH₂N₅)(H₂O)₅]⁺", "known_error": "Against 76 potentials that were measured, or follow from measured constants, ωB97M-V's values with no outer waters were 0.47 V off on average (83% of their mean size), with a mean error of +0.43. The other methods' average misses were: PBE0-D3(BJ) 0.36, r²SCAN-D4 0.27, LC-ωPBE-D3(BJ) 0.44, CCSD(T) 0.29 (on 12). Between like-charged cases that differ only in the ion or the ligand, the 104 changes were off by 29% of their measured mean size, and 99% of the 83 of 0.2 V or more had the right sign. Within one oxidation state, the 46 changes were off by 18% of their measured mean size, and 100% of the 35 of 0.2 V or more had the right sign. The check of ωB97M-V, whose marks were 0.3 V, 50% and 85%, was missed. For the 13 with this case's charges, the mean error was +0.54, with a standard deviation of 0.17. For the 5 with this ion, the mean error was +0.47, with a standard deviation of 0.24. Too few have this ligand to give an error for those.", "standard potential against the hydrogen electrode, in V": {"ωB97M-V": 0.57, "PBE0-D3(BJ)": 0.24, "r²SCAN-D4": -0.01, "LC-ωPBE-D3(BJ)": 0.25}, "agreement": "The 4 methods differ in sign, and span 0.58, or 102% of ωB97M-V's value. They share the structures and the model of the water, whose errors aren't in that spread.", "in_another_continuum": {"ωB97M-V in C-PCM": 0.79}}], "free_energy's_parts_kJ_per_mol, with H₂ as the reductant": {"ωB97M-V energy in a vacuum": 522.6, "ωB97M-V SMD solvation": 555.2, "the protons' cited hydration": -1112.5, "B3LYP-D4 nuclear motion, with spin and symmetry": -20.6, "total with no outer waters": -55.4, "ωB97M-V change to the model with outer waters": 43.3, "total with 12 outer waters": -12.1}, "species": [{"species": "[Ru(CH₃N₅)(OH)(H₂O)₄]²⁺", "spin": "doublet", "spins_tried": ["doublet"], "ωB97M-V_⟨S²⟩": 0.753, "coordination_number": 6, "shape": "octahedral", "opposite_each_other": ["H₂O and H₂O", "H₂O and OH", "H₂O and ring N (like atom 1) of CH₃N₅"], "bonds_to_the_centre": [{"donor": "ring N (like atom 1) of CH₃N₅", "B3LYP-D4_lengths_Å": [2.026], "ωB97M-V_bond_orders": [0.49]}, {"donor": "OH", "B3LYP-D4_lengths_Å": [1.914], "ωB97M-V_bond_orders": [0.8]}, {"donor": "H₂O", "B3LYP-D4_lengths_Å": [2.095, 2.111, 2.121, 2.129], "ωB97M-V_bond_orders": [0.34, 0.3, 0.3, 0.27]}], "ωB97M-V_charges_e": {"Ru": 1.31, "CH₃N₅": 0.34, "OH": -0.44, "H₂O, on average": 0.2}, "ωB97M-V_spin_on_the_centre": 0.83, "the_ligands'_movable_protons_are_on": {"ring N (like atom 1)": 1}, "most_positive_proton": {"on": "O", "ωB97M-V_charge_e": 0.448, "B3LYP-D4_bond_length_Å": 0.974}, "ωB97M-V_levels_eV": {"highest filled": -9.495, "lowest empty": -0.94}, "ωB97M-V_dipole_D": 10.76, "ωB97M-V_SMD_solvation_energy_kJ_per_mol": -912.0, "B3LYP-D4_zero_point_energy_kJ_per_mol": 478.7, "symmetry_number": 1, "searched": {"relaxations by the learned potential": 880, "constitutions ranked by DFT": 70, "forms that DFT began to relax": 25}, "other_forms": [{"form": "[Ru(CH₃N₅)(OH)(H₂O)₄]²⁺", "spin": "doublet", "shape": "octahedral", "donors": {"ring N (like atom 2) of CH₃N₅": 1, "H₂O": 4, "OH": 1}, "the_ligands'_movable_protons_are_on": {"ring N (like atom 1)": 1}, "free_energy_above_it_with_no_outer_waters_kJ_per_mol": {"ωB97M-V": 3.3, "PBE0-D3(BJ)": -2.1, "r²SCAN-D4": -9.4, "LC-ωPBE-D3(BJ)": 0.5}}], "B3LYP-D4_harmonic_wavenumbers_cm⁻¹": "33 63 103 128 138 144 162 169 173 192 205 215 228 229 244 263 281 307 330 347 364 384 408 437 451 468 515 548 585 618 623 687 696 707 736 754 756 772 831 973 1039 1067 1074 1139 1196 1356 1477 1498 1555 1587 1589 1590 1592 1710 3485 3570 3586 3649 3708 3721 3725 3730 3751 3778 3795 3804", "B3LYP-D4_atoms_Å": "Ru 0.000 0.000 0.000; N 0.154 2.121 2.854; C 1.211 1.414 2.483; N 1.314 0.573 1.432; N 2.575 0.071 1.436; N 3.241 0.544 2.408; N 2.422 1.382 3.079; H 0.194 2.720 3.673; H -0.707 2.041 2.313; O 0.482 1.443 -1.161; O -1.576 1.225 0.715; O -1.347 -0.738 -1.448; O 1.514 -1.250 -0.732; O -0.624 -1.565 1.302; H 2.742 1.885 3.909; H 1.384 1.337 -1.508; H -1.816 1.927 0.083; H -2.401 0.742 0.901; H -1.143 -1.622 -1.801; H -2.282 -0.760 -1.178; H 2.335 -1.101 -0.217; H 1.744 -1.086 -1.664; H -0.176 -2.422 1.194; H -1.577 -1.754 1.348", "forms_compared_with_outer_waters": {"about": "Each is from its own search, and as DFT left it. Their free energies are by ωB97M-V and the learned potential's vibrations, and are unsure by about 10 kJ/mol. ", "forms": [{"form": "[Ru(CH₃N₅)(OH)(H₂O)₄]²⁺", "spin": "doublet", "shape": "octahedral", "donors": {"ring N (like atom 1) of CH₃N₅": 1, "OH": 1, "H₂O": 4}, "the_ligands'_movable_protons_are_on": {"ring N (like atom 1)": 1}, "free_energy_kJ_per_mol": 0}, {"form": "[Ru(CH₃N₅)(OH)(H₂O)₄]²⁺", "spin": "doublet", "shape": "octahedral", "donors": {"ring N (like atom 2) of CH₃N₅": 1, "H₂O": 4, "OH": 1}, "the_ligands'_movable_protons_are_on": {"ring N (like atom 1)": 1}, "free_energy_kJ_per_mol": 17}]}, "its_clusters_with_outer_waters": [{"hydrogen_bonds_given_to_the_outer_waters": 10, "hydrogen_bonds_taken_from_them": 3, "ωB97M-V_charge_on_them_e": 0.58, "B3LYP-D4_bonds_to_the_centre_Å": {"ring N (like atom 1) of CH₃N₅": [2.047], "OH": [1.963], "H₂O": [2.067, 2.091, 2.105, 2.122]}, "ωB97M-V_chemical_potential_less_that_with_no_outer_waters_kJ_per_mol": -59.8}], "the_first_cluster's_B3LYP-D4_atoms_Å": "Ru 0.000 0.000 0.000; N 0.550 2.981 1.801; C 1.252 1.897 2.112; N 1.177 0.679 1.530; N 2.068 -0.117 2.176; N 2.675 0.537 3.084; N 2.197 1.794 3.068; H 0.636 3.817 2.370; H -0.260 2.856 1.190; O 0.943 1.089 -1.334; O -1.365 1.600 0.280; O -1.230 -0.814 -1.449; O 1.308 -1.594 -0.422; O -1.064 -1.092 1.432; H 2.548 2.525 3.739; H 1.762 0.640 -1.619; H -1.735 1.969 -0.571; H -2.157 1.261 0.773; H -1.227 -1.817 -1.452; H -2.180 -0.518 -1.450; H 1.515 -2.190 0.337; H 2.184 -1.241 -0.736; H -1.006 -2.084 1.401; H -2.015 -0.814 1.486; O -2.489 2.460 -1.985; H -1.756 2.345 -2.653; H -2.786 3.381 -2.048; O 1.921 -2.927 1.879; H 2.089 -1.998 2.162; H 2.779 -3.379 1.889; O -3.403 0.164 1.286; H -3.801 0.066 0.394; H -4.129 0.357 1.927; O 4.251 1.732 0.226; H 3.638 2.411 -0.152; H 5.142 2.085 0.084; O -1.161 -3.462 -1.384; H -2.005 -3.886 -1.603; H -1.000 -3.674 -0.435; O -3.759 0.119 -1.451; H -4.386 -0.224 -2.104; H -3.506 1.025 -1.751; O 3.443 -0.323 -1.346; H 4.134 -0.657 -1.936; H 3.858 0.377 -0.776; O -0.631 -3.725 1.320; H 0.304 -3.643 1.617; H -1.071 -4.323 1.943; O -0.343 1.982 -3.492; H -0.462 1.243 -4.106; H 0.161 1.604 -2.717; O -5.324 0.707 3.159; H -5.700 1.598 3.075; H -6.093 0.116 3.128; O 2.347 3.372 -0.896; H 2.623 3.636 -1.787; H 1.734 2.605 -1.039; O 3.077 3.719 4.789; H 4.019 3.930 4.688; H 2.975 3.484 5.725"}, {"species": "[Ru(CH₂N₅)(H₂O)₅]⁺", "spin": "singlet", "spins_tried": ["singlet"], "coordination_number": 6, "shape": "octahedral", "opposite_each_other": ["H₂O and H₂O", "H₂O and H₂O", "H₂O and ring N (like atom 2) of CH₂N₅"], "bonds_to_the_centre": [{"donor": "ring N (like atom 2) of CH₂N₅", "B3LYP-D4_lengths_Å": [1.992], "ωB97M-V_bond_orders": [0.51]}, {"donor": "H₂O", "B3LYP-D4_lengths_Å": [2.135, 2.136, 2.142, 2.145, 2.196], "ωB97M-V_bond_orders": [0.29, 0.29, 0.29, 0.29, 0.22]}], "ωB97M-V_charges_e": {"Ru": 0.88, "CH₂N₅": -0.65, "H₂O, on average": 0.15}, "most_positive_proton": {"on": "O", "ωB97M-V_charge_e": 0.435, "B3LYP-D4_bond_length_Å": 0.972}, "ωB97M-V_levels_eV": {"highest filled": -7.837, "lowest empty": 0.496}, "ωB97M-V_dipole_D": 10.75, "ωB97M-V_SMD_solvation_energy_kJ_per_mol": -356.9, "B3LYP-D4_zero_point_energy_kJ_per_mol": 473.8, "symmetry_number": 4, "searched": {"relaxations by the learned potential": 660, "constitutions ranked by DFT": 58, "forms that DFT began to relax": 10}, "other_forms": [{"form": "[Ru(CH₂N₅)(H₂O)₅]⁺", "spin": "singlet", "shape": "octahedral", "donors": {"ring N (like atom 1) of CH₂N₅": 1, "H₂O": 5}, "free_energy_above_it_with_no_outer_waters_kJ_per_mol": {"ωB97M-V": 7.2, "PBE0-D3(BJ)": 10.4, "r²SCAN-D4": 15.7, "LC-ωPBE-D3(BJ)": 7.9}}], "B3LYP-D4_harmonic_wavenumbers_cm⁻¹": "72i 56i 35 57 71 90 119 122 129 159 163 166 175 209 245 282 283 292 339 349 357 382 390 392 396 457 500 560 564 575 631 636 673 692 718 726 754 766 779 842 1059 1096 1103 1207 1228 1303 1471 1540 1583 1587 1588 1595 1601 1614 3482 3548 3617 3650 3726 3728 3742 3769 3775 3795 3797 3813", "B3LYP-D4_atoms_Å": "Ru 0.000 0.000 0.000; N -0.942 -0.340 5.215; C -0.258 -0.356 4.021; N -0.835 -0.186 2.820; N 0.206 -0.206 1.970; N 1.334 -0.377 2.602; N 1.077 -0.475 3.915; H -0.461 -0.798 5.985; H -1.923 -0.601 5.151; O 0.137 2.127 0.122; O 2.137 -0.075 -0.169; O -0.297 0.222 -2.164; O -2.104 0.152 0.370; O -0.122 -2.116 -0.262; H -0.447 2.517 0.794; H 1.029 2.440 0.352; H 2.462 -0.260 0.735; H 2.476 -0.799 -0.722; H 0.257 -0.362 -2.707; H -0.108 1.119 -2.488; H -2.161 0.015 1.344; H -2.641 -0.553 -0.030; H 0.194 -2.623 0.506; H -1.029 -2.431 -0.415", "forms_compared_with_outer_waters": {"about": "Each is from its own search, and as DFT left it. Their free energies are by ωB97M-V and the learned potential's vibrations, and are unsure by about 10 kJ/mol. ", "forms": [{"form": "[Ru(CH₂N₅)(H₂O)₅]⁺", "spin": "singlet", "shape": "octahedral", "donors": {"ring N (like atom 2) of CH₂N₅": 1, "H₂O": 5}, "free_energy_kJ_per_mol": 0}, {"form": "[Ru(CH₂N₅)(H₂O)₅]⁺", "spin": "singlet", "shape": "octahedral", "donors": {"ring N (like atom 1) of CH₂N₅": 1, "H₂O": 5}, "free_energy_kJ_per_mol": 9}]}, "its_clusters_with_outer_waters": [{"hydrogen_bonds_given_to_the_outer_waters": 9, "hydrogen_bonds_taken_from_them": 8, "ωB97M-V_charge_on_them_e": 0.18, "B3LYP-D4_bonds_to_the_centre_Å": {"ring N (like atom 2) of CH₂N₅": [2.014], "H₂O": [2.148, 2.149, 2.15, 2.155, 2.201]}, "ωB97M-V_chemical_potential_less_that_with_no_outer_waters_kJ_per_mol": -23.6}], "the_first_cluster's_B3LYP-D4_atoms_Å": "Ru 0.000 0.000 0.000; N -0.950 1.239 5.101; C -0.361 0.660 4.008; N -0.739 0.882 2.740; N 0.141 0.180 2.001; N 0.994 -0.431 2.777; N 0.709 -0.147 4.055; H -0.784 0.765 5.985; H -1.916 1.530 4.973; O -0.073 2.126 -0.301; O 2.132 0.062 -0.311; O -0.236 -0.239 -2.175; O -2.136 -0.044 0.219; O -0.025 -2.140 0.200; H -0.685 2.593 0.341; H 0.828 2.523 -0.175; H 2.662 -0.464 0.342; H 2.358 -0.291 -1.209; H 0.646 -0.400 -2.589; H -0.589 0.588 -2.584; H -2.417 0.677 0.807; H -2.391 -0.875 0.711; H 0.838 -2.606 0.345; H -0.386 -2.536 -0.634; O 1.861 -3.557 -2.374; H 0.884 -3.493 -2.403; H 2.073 -3.610 -1.416; O 2.306 -0.942 -2.793; H 2.242 -1.935 -2.729; H 2.918 -0.736 -3.515; O 2.196 -1.230 6.131; H 1.671 -0.818 5.393; H 2.911 -0.599 6.305; O -2.355 -2.287 1.634; H -2.922 -3.006 1.318; H -1.461 -2.480 1.271; O -1.717 3.169 1.490; H -1.526 2.379 2.056; H -2.626 3.040 1.128; O 2.526 2.749 0.049; H 2.970 3.182 -0.695; H 2.613 1.782 -0.119; O 2.306 -3.515 0.397; H 2.273 -4.314 0.945; H 2.833 -2.851 0.908; O -3.611 1.188 -1.840; H -3.159 0.566 -1.235; H -2.867 1.635 -2.297; O 3.274 -1.366 1.666; H 2.486 -1.074 2.215; H 4.074 -1.098 2.141; O -4.206 2.792 0.337; H -4.632 3.619 0.064; H -4.051 2.289 -0.501; O -1.195 2.231 -2.768; H -0.852 2.854 -3.426; H -0.741 2.434 -1.915; O -0.900 -2.885 -2.248; H -1.788 -3.226 -2.435; H -0.916 -1.922 -2.448"}], "run_times": ["a search by a learned potential (OrbMol-v2, with a cheap continuum), with single points by B3LYP-D4 in C-PCM water in PySCF, 3 runs (24 to 27 atoms): 411 to 515 s each on 16 vCPUs (AMD EPYC, Intel Xeon).", "relaxation of the likeliest forms by B3LYP-D4 in C-PCM water, in PySCF, 5 runs (24 atoms): 338 to 2,969 s each on 16 vCPUs (AMD EPYC, Intel Xeon).", "a search by a learned potential (OrbMol-v2, with a cheap continuum), with single points and forces by B3LYP-D4 in C-PCM water in PySCF, 4 runs (24 to 27 atoms): 502 to 1,039 s each on 16 vCPUs (AMD EPYC, Intel Xeon).", "a search by a learned potential (OrbMol-v2, with a cheap continuum), with single points by B3LYP-D4 in C-PCM water in PySCF (3 atoms): 18 s on 8 vCPUs (AMD EPYC).", "relaxation of the likeliest forms by B3LYP-D4 in C-PCM water, in PySCF (3 atoms): 17 s on 4 vCPUs (AMD EPYC).", "vibrations by B3LYP-D4 in C-PCM water, in PySCF, 2 runs (2 to 3 atoms): 5 to 7 s each on 4 vCPUs (AMD EPYC).", "def2-TZVPD single points in PySCF, in four functionals in SMD water, and in ωB97M-V also in C-PCM and a vacuum, 16 runs (2 to 24 atoms): 5 to 1,645 s each on 4 vCPUs (AMD EPYC, Intel Xeon).", "vibrations by B3LYP-D4 in C-PCM water, in PySCF, 5 runs (24 atoms): 737 to 1,049 s each on 16 vCPUs (AMD EPYC, Intel Xeon).", "a search of outer waters by a learned potential (OrbMol-v2, with a cheap continuum), 4 runs (60 atoms): 1,227 to 1,546 s each on 32 vCPUs (AMD EPYC).", "relaxation with outer waters by B3LYP-D4 in C-PCM water, in PySCF, 2 runs (60 atoms): 1,467 to 2,081 s each on 32 vCPUs (AMD EPYC).", "def2-TZVPD single points in PySCF, in three functionals in SMD water, 4 runs (60 atoms): 1,287 to 1,403 s each on 32 vCPUs (AMD EPYC, Intel Xeon).", "vibrations with outer waters by B3LYP-D4 in C-PCM water, in PySCF, 8 runs (60 atoms): 1,562 to 3,008 s each on 32 vCPUs (AMD EPYC, Intel Xeon).", "relaxation of the likeliest forms by B3LYP-D4 in C-PCM water, in PySCF, 2 runs (24 atoms): 138 to 1,044 s each on 8 vCPUs (AMD EPYC, Intel Xeon).", "relaxation with outer waters by B3LYP-D4 in C-PCM water, in PySCF, 2 runs (60 atoms): 984 to 1,488 s each on 16 vCPUs (AMD EPYC).", "relaxation by B3LYP-D4 in C-PCM water, in PySCF (2 atoms): 17 s on 4 vCPUs (AMD EPYC)."]}